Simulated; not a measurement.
{"material": "amorphous Sn₄₀Ga₃₆Al₂₄ oxide", "nominal_atomic_percent": {"Al": 8.89, "Ga": 13.33, "O": 62.96, "Sn": 14.81}, "how_its_cells_were_made": "The learned potential PET-MAD-S 1.6 cooled 6 melts of about 99 atoms (starting temperature 3500 to 3900 K) at 77 to 85 K/ps, with its pressure corrected to DFT's, to 45% of their starting temperature, and then to 300 K in a few ps. VASP, in r²SCAN+rVV10 without spin, then relaxed each glass's atoms and volume at 0 K. Springs kept the hot anions from pairing. So fast a quench leaves more disorder than a real glass has, and the composition may really crystallise or unmix.", "cell": "Number 2 of 6. One cell's values scatter about the glass's.", "atoms_in_the_cell": {"Al": 9, "Ga": 13, "O": 63, "Sn": 15}, "structure": {"method": "A learned potential's quench, last relaxed in r²SCAN+rVV10 by our DFT code.", "cubic_cell_side_angstrom": 10.549, "positions_angstrom": {"Al": [[3.31, 6.51, 8.87], [8.15, 9.57, 3.98], [5.78, 0.6, 9.5], [3.93, 0.38, 1.16], [5.95, 9.57, 2.19], [6.4, 8.59, 7.51], [8.83, 0.23, 9.4], [9.41, 4.19, 6.27], [6.73, 5.73, 6.2]], "Ga": [[5.21, 8.27, 5.03], [1.22, 5.99, 0.81], [0.24, 8.73, 9.81], [0.81, 1.44, 0.49], [3.03, 7.91, 2.66], [2.56, 6.86, 5.75], [0.48, 9.7, 2.39], [1.14, 0.44, 7.76], [1.23, 4.3, 9.02], [3.28, 2.0, 9.02], [4.27, 0.64, 5.88], [0.24, 0.59, 5.1], [10.46, 3.86, 3.03]], "O": [[10.53, 2.76, 1.54], [3.11, 5.08, 5.56], [7.39, 0.9, 8.71], [3.79, 0.34, 9.92], [5.62, 9.53, 8.78], [10.0, 4.65, 9.74], [8.56, 2.73, 6.53], [1.89, 4.24, 0.42], [9.63, 4.76, 4.59], [5.71, 4.39, 6.75], [1.62, 9.31, 8.73], [5.6, 5.56, 1.42], [7.29, 0.2, 2.8], [4.75, 5.53, 9.32], [6.92, 7.25, 8.67], [6.62, 8.29, 1.15], [4.11, 9.27, 1.99], [1.28, 3.13, 4.17], [6.99, 2.69, 0.57], [3.65, 2.54, 5.43], [0.53, 5.57, 2.55], [0.76, 10.08, 0.63], [3.28, 7.42, 7.37], [6.42, 8.81, 3.81], [9.04, 8.14, 4.94], [8.91, 0.31, 5.04], [0.81, 9.7, 6.12], [8.63, 4.08, 2.15], [9.26, 9.17, 2.59], [1.42, 1.8, 9.28], [5.81, 0.3, 0.75], [2.97, 6.43, 1.5], [9.89, 7.52, 8.35], [9.54, 1.54, 10.24], [0.72, 0.67, 3.36], [4.02, 7.83, 9.86], [3.08, 0.19, 4.55], [2.47, 1.39, 1.46], [4.86, 9.43, 6.44], [7.79, 9.45, 6.9], [1.24, 8.18, 3.06], [0.4, 4.35, 7.17], [8.42, 6.72, 2.85], [4.38, 3.15, 10.41], [3.1, 0.56, 7.47], [0.88, 1.75, 6.39], [6.16, 5.63, 4.48], [5.14, 1.93, 8.4], [2.79, 3.64, 8.06], [3.68, 7.51, 4.37], [7.92, 6.27, 0.21], [3.69, 3.78, 3.04], [4.61, 1.26, 2.65], [1.72, 6.11, 9.35], [8.91, 9.23, 10.21], [6.11, 7.32, 6.32], [6.37, 3.38, 3.52], [9.89, 10.44, 8.05], [8.37, 5.57, 6.84], [0.02, 7.39, 0.55], [0.76, 6.92, 5.65], [6.01, 1.26, 5.64], [7.53, 4.23, 9.15]], "Sn": [[7.68, 1.01, 6.6], [3.75, 4.51, 1.19], [5.86, 6.99, 10.38], [8.62, 5.99, 8.85], [6.44, 1.86, 2.23], [5.64, 3.79, 8.78], [8.87, 3.32, 0.28], [7.12, 5.18, 2.74], [10.24, 6.75, 3.98], [4.8, 4.05, 4.8], [8.64, 7.89, 1.17], [3.61, 9.33, 8.42], [9.76, 8.7, 6.73], [1.93, 3.48, 6.15], [2.69, 1.79, 3.44]]}}, "density": {"method": "The volume that VASP's r²SCAN+rVV10 gave after the learned potential's quench.", "known_error": "It was 4% from the measured density (root mean square) in 45 oxide glasses and dense films.", "g_per_cm3": 5.57}, "thermal_conductivity": {"method": "Calculated by the harmonic theory of Allen and Feldman, in r²SCAN+rVV10 without spin, by our plane-wave PAW DFT code. That relaxed the cell's atoms again at its volume, to 0.003 eV/Å, and found its force constants by perturbation theory, at 500 eV and Γ. They were interpolated to 4×4×4 wavevectors, with the long-ranged forces of the Born charges. A mode's diffusivity sums its couplings to the others by the heat flux, and we gave that sum's delta function a Gaussian's standard deviation of 1.2 meV, which is four spacings of the lower half of the modes. The modes have Bose–Einstein statistics, and the structure is frozen at every temperature. Anharmonicity, the long free paths of sound waves, any electrons' heat and a film's interfaces are left out.", "known_error": "It usually reads low, and it failed its check on films. For about 55 bulk oxide glasses at room temperature, it gave a median 0.8 of the measured value, and 0.65 to 1.1 for eight in ten. About a quarter of those were measured as diffusivities, which we multiplied by our own heat capacities. For 19 oxide and nitride films the median was 0.8 too, but that range was 0.5 to 1.6, and it predicted the changes between one laboratory's films no better than assuming none. In–Zn and In–Ga–Zn oxides read 0.45 to 0.75, and no oxide of Hf or Zr could be checked. Other temperatures are nearly unchecked, and the cold values can be much lower still, as Si₃N₄'s was at 100 K.", "at_300_k_w_per_m_k": 0.892, "along_x_y_and_z_at_300_k_w_per_m_k": [0.967, 0.816, 0.892], "by_temperature_w_per_m_k": {"100 K": 0.455, "150 K": 0.627, "200 K": 0.747, "250 K": 0.832, "300 K": 0.892, "400 K": 0.966, "500 K": 1.01, "600 K": 1.03}}, "dielectric_response": {"method": "Perturbation theory in r²SCAN+rVV10 by our DFT code, on a shifted 2×2×2 mesh, with the ions' part from the harmonic modes at Γ. One soft mode can dominate that part in a cell.", "known_error": "These weren't themselves checked against measurements. In 356 oxide cells both constants were a median 2% above those of a method in VASP, whose static constant erred by about 25% against measured oxides. That one was 1.6 to 1.8 times too high for five of nine films with much La or Zr, and only 0.4 to 0.6 of the four highest measured constants, those of Nb₂O₅, SrTa₂O₆, LaLuO₃ and a bismuth borate.", "electronic_dielectric_constant": 3.8, "static_dielectric_constant": 12.1, "mean_born_charges_e": {"Al": 2.91, "Ga": 3.05, "O": -2.01, "Sn": 4.05}}, "run_times": ["r²SCAN+rVV10 relaxation, perturbation theory with a field and Allen–Feldman sums in our DFT code (100 atoms): 576 s on 16 vCPUs (Intel Xeon)."]}